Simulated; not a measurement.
{"formula": "ZnTiNb2O8", "space_group": "P2", "property": "piezoelectric response", "method": {"name": "r²SCAN, from the Berry phases and stresses of strained cells, the Born charges and the vibrations at Γ, at 0 K", "program": "dft", "known_error": "In our tests of r²SCAN on three crystals like wurtzite, d₃₃ was 2 to 20% from the measured one, and a soft crystal's coefficients, or those whose electrons' and atoms' parts largely cancel, can be much further off."}, "notes": ["The coefficients are the independent ones of one domain, in Voigt's notation, with x along a and y in the plane of a and b. e is for a held strain, and d for a free crystal. Both change sign in the inverted crystal.", "The remaining notes are on the crystal's structure and ground state.", "The gap in r²SCAN is typically 20 to 30% too narrow, by our tests."], "caution": "Some of these results are doubtful; see the notes after them.", "structure": {"cell": {"a": 4.699, "b": 5.687, "c": 4.958, "beta": 91.54}, "sites": [["Zn", "1a", 0, 0, 0], ["Ti", "1c", 0.5, 0.4727, 0], ["Nb", "1b", 0, 0.6172, 0.5], ["Nb", "1d", 0.5, 0.1098, 0.5], ["O", "2e", 0.2255, 0.9125, 0.3399], ["O", "2e", 0.2428, 0.6777, 0.8198], ["O", "2e", 0.2627, 0.4213, 0.3197], ["O", "2e", 0.291, 0.2021, 0.8141]], "relaxed_in": "r²SCAN", "starting_structure": "a calculated one from the Materials Project"}, "values": {"largest_longitudinal_e_C_per_m2": 4.2, "largest_longitudinal_d_pC_per_N": null, "largest_shear_d_pC_per_N": null, "size_of_hydrostatic_d_pC_per_N": 1.2, "largest_longitudinal_g_mV_m_per_N": 30.5, "largest_thickness_coupling_k2_percent": null, "largest_shear_thickness_coupling_k2_percent": null, "largest_clamped_film_e31f_C_per_m2": 6.0, "largest_harvesting_figure_GPa": null, "e_C_per_m2": {"e14": 2.13, "e16": -0.05, "e21": 0.0, "e22": 0.16, "e23": 0.27, "e25": 0.78, "e34": 4.16, "e36": 2.03}, "d_pC_per_N": null, "elastic_constants_GPa": {"C11": 294, "C12": 133, "C13": 152, "C22": 227, "C23": 106, "C33": 310, "C44": 52.6, "C55": 90.0, "C66": 40.3, "C15": 1.1, "C25": -11.2, "C35": 0.6, "C46": -0.4}}, "ground_state": {"method": "r²SCAN", "program": "dft", "energy_above_hull_meV_per_atom": 23, "magnetic_order": "none"}, "notes_on_the_results": {"notes": ["Strain coefficients, for a free crystal, as calculated but too unsure to count: d₁₄ = 40.4, d₁₆ = −0.7, d₂₁ = −1.1, d₂₂ = 1.3, d₂₃ = 0.9, d₂₅ = 8.8, d₃₄ = 79.4 and d₃₆ = 51.2 pC/N.", "The longitudinal e is largest in size along (x, y, z) = (0.34, 0.58, 0.74), at +4.20 C/m². Of that, −0.14 comes from the electrons with the atoms held, and +4.34 from the atoms' shifts, to which the vibration at 68 cm⁻¹ (45% Nb, 32% Ti and 14% O, by kinetic energy) gives +4.93.", "The coupling k² of a plate's longitudinal thickness vibration is too unsure to count as a result, since a strain or a vibration is so soft that a small error in its stiffness would change it by more than a quarter. A shear thickness vibration's k² is too unsure to count as a result, since a small error in the forces would change it by more than a quarter.", "In a film that its substrate holds in the plane, the transverse coefficient e₃₁,f, which is the charge on its faces for a stretch in the plane, is up to 6.00 C/m² in size, with the film's normal along (x, y, z) = (0.35, 0.54, 0.77). With that normal, e₃₁,f is −6.00 C/m² for a stretch along (x, y, z) = (−0.18, 0.84, −0.51), against −2.96 for one across that. Of the −6.00, +0.25 comes from the electrons with the atoms held, and −6.25 from the atoms' shifts, to which the vibration at 68 cm⁻¹ (45% Nb, 32% Ti and 14% O, by kinetic energy) gives −7.68. Its square over the permittivity is too unsure to count as a result, since a small error in the forces would change that by more than a quarter.", "The strain coefficients d are too unsure to count one by one, since together they would change by more than a quarter with C₁₁, C₂₂, … C₆₆ each 1 GPa stiffer and the vibrations stiffer by their likely error. Most of that change comes from the vibrations, the lowest of which is at 68 cm⁻¹. So stiffened, the largest longitudinal d would be 28.7 pC/N and the largest shear coefficient would be 70.3 pC/N. A plate's largest voltage coefficient g is less sensitive, and is 30.5 mV m/N in size, with the field along (x, y, z) = (0.16, 0.84, 0.53). The hydrostatic coefficient, which is the polarisation that an equal pressure on all sides gives, is less sensitive, and is 1.2 pC/N in size. For a field along the polar axis, in whichever sense gives the larger result, the least of the three principal strain coefficients is −4.4 pC/N.", "Those oversensitive figures came out as follows: the longitudinal k² 5.6%, the shear k² 20.6%, e₃₁,f²/ε 26.9 GPa, the largest longitudinal d 40.4 pC/N and the largest shear coefficient 100.2 pC/N."]}, "run_times": {"this_property": ["r²SCAN DFPT Γ-point phonons, permittivity and Born charges with their ground state (12 atoms, 72 k-points, further k-points of its own for the field's response): 49 s on 4 vCPUs (AMD EPYC 9R45).", "r²SCAN DFPT Γ-point phonons with their ground state (12 atoms, 256 k-points): 62 s on 16 vCPUs (Intel Xeon).", "r²SCAN single point with Berry-phase polarisation, 9 runs (12 atoms, 150 k-points): 10 to 21 s each on 4 vCPUs (AMD EPYC), summing to 2.4 min.", "Together these used 29 vCPU-minutes."]}}